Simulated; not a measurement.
{"formula": "ScRh2Ge", "space_group": "I4/mmm", "property": "surface energy and work function", "of": {"face": "(0 0 1)", "termination": "half a plane of ScGe, with 2 Rh at 1.71 Å beneath it as cut"}, "method": {"name": "r²SCAN on a slab", "program": "dft", "known_error": "In our r²SCAN tests, work functions were 0.2 eV too low on average and up to 0.7 (37 faces of 16 crystals), and five elements' mean surface energies within 21% of measurement; compounds' are untested."}, "notes": ["The surface stress is rough: in our test on one face of a metal, it went from 0.8 to 1.9 N/m with the mesh and the thickness.", "The cut leaves half of one plane on each side, and a face that ends in a whole plane can have very different values.", "The cut breaks 23.0 Rh–Ge (2.70 Å), 23.0 Sc–Rh (2.70 Å) and 11.5 Sc–Ge (2.95 Å) bonds per nm², for the two new faces together.", "The slab is bare and stoichiometric. A learned potential (PET-OMat) chose its cut and starting positions, from which r²SCAN relaxed it. A reconstruction may have been missed, and no other thickness was tried."], "caution": "The crystal's structure or ground state is in some doubt; see the notes after the results.", "structure": {"cell": {"a": 4.169, "c": 6.845}, "sites": [["Sc", "2a", 0, 0, 0], ["Rh", "4d", 0, 0.5, 0.25], ["Ge", "2b", 0, 0, 0.5]], "relaxed_in": "r²SCAN", "starting_structure": "a calculated one from the Alexandria database", "slab": {"atoms": 40, "thickness_A": 17.1, "surface_cell": {"a": 5.9, "b": 5.9, "gamma": 90.0}}}, "values": {"surface_energy_J_per_m2": 1.81, "work_function_eV": 3.28, "tensile_surface_stress_averaged_over_directions_N_per_m": 1.1, "outer_atoms_move_out_from_slab_middle_A": {"Sc": -0.26, "Ge": -0.38}}, "ground_state": {"method": "r²SCAN", "program": "dft", "energy_above_hull_meV_per_atom": 19, "magnetic_order": "none"}, "notes_on_the_results": {"notes": ["Another cut of this face gives 1.87 J/m², as the mean of its two sides.", "Another cut of this face gives 1.88 J/m².", "The remaining notes are on the crystal's structure and ground state.", "Learned potentials relaxed some other structures of this formula and put them higher, and DFT didn't calculate them, so one may still be lower."]}, "run_times": {"this_property": ["The learned potential PET-OMat, first guess at the structure, which DFT may not use (4 atoms): 9 s on 4 vCPUs (AMD EPYC).", "The learned potential PET-OMat, screening and relaxations of candidate slabs, 3 runs (at most 112 atoms): from 27 s (1 face) to 2.0 min (13 faces) on 16 vCPUs (AMD EPYC), summing to 2.9 min.", "r²SCAN relaxation in a fixed cell, 7 runs (cell with vacuum): from 25 s (20 atoms, 81 k-points, 5 steps) to 63 s (40 atoms, 49 k-points, 4 steps) on 16 vCPUs (Intel Xeon), summing to 5.5 min.", "r²SCAN single point, 10 runs: from 31 s (20 atoms, 169 k-points, cell with vacuum) to 93 s (40 atoms, 100 k-points, cell with vacuum) on 16 vCPUs (Intel Xeon), summing to 10 min.", "r²SCAN single point, 3 runs (4 atoms): from 38 s to 66 s (both of those: 3,211 k-points) on 4 vCPUs (Intel Xeon), summing to 2.5 min.", "Together these used 5.2 vCPU-hours.", "These runs were for 7 cuts of its faces together."]}}